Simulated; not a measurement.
{"formula": "Pt3Ga2Sb", "space_group": "Cmcm", "property": "relaxed structure and formation energy", "method": {"name": "r²SCAN", "program": "our DFT code", "known_error": "On alloys and other crystals with few anions or none in our tests, it missed measured formation enthalpies by 0.05 eV per atom and volumes by 1.5% on average. Its competing phases and elements may have used any of our builds. Put on one zero, their energies agreed within 0.13 meV per atom in nine of ten, but about one magnetic run in fifty ended in another state."}, "notes": ["A learned potential took the relaxation's first steps, and DFT finished it. No distortion of lower symmetry was looked for, except any that an order of spins or orbitals brings, so the crystal may be unstable against one.", "The values with spin–orbit coupling rest on a further run, with no atom moved. All the others leave it out. In our tests on six compounds, our DFT code and VASP differed by 0.01 eV per atom on average in the coupling's effect on the formation energy.", "The hull is built from a list of measured and predicted phases of these elements, in the same method. Most of those were relaxed by a learned potential and then loosely by DFT, which in a few left the potential's cell as it was.", "In our tests the cohesive energies of 22 transition metals missed by 0.4 eV per atom on average, and a compound carries its elements' errors in proportion.", "The states at the Fermi level are averaged over about 0.1 eV.", "A label such as Pt1 counts that element's sites, in the structure's order.", "The formation energy is relative to fcc Pt, α-Ga and rhombohedral Sb.", "Our list of phases has no other structure of this formula, so none was compared."], "structure": {"cell": {"a": 11.54, "b": 6.897, "c": 5.461}, "sites": [["Pt", "4a", 0, 0, 0], ["Pt", "8e", 0.321, 0, 0], ["Ga", "8g", 0.1646, 0.1754, 0.25], ["Sb", "4c", 0, 0.6691, 0.25]], "relaxed_in": "r²SCAN", "before_relaxation": {"source": "a calculated one from the Alexandria database", "space_group": "Cmcm", "cell": {"a": 11.574, "b": 7, "c": 5.508}, "sites": [["Pt", "4a", 0, 0, 0], ["Pt", "8e", 0.3206, 0, 0], ["Ga", "8g", 0.164, 0.1776, 0.25], ["Sb", "4c", 0, 0.6698, 0.25]]}}, "values": {"formation_energy_eV_per_atom": -0.608, "energy_above_hull_meV_per_atom": 24, "cohesive_energy_eV_per_atom": 4.82, "band_gap_eV": 0.0, "states_at_fermi_level_per_eV_per_atom": 0.39, "unenhanced_sommerfeld_coefficient_mJ_per_K2_per_mol_of_atoms": 0.91, "density_g_per_cm3": 12.94, "volume_Å3_per_atom": 18.11, "magnetic_order": "none", "formation_energy_with_spin_orbit_eV_per_atom": -0.573, "band_gap_with_spin_orbit_eV": 0.0, "states_at_fermi_level_with_spin_orbit_per_eV_per_atom": 0.4, "dimensions_of_bonding": 3, "is_polar": false, "nearest_neighbours_Å": {"Pt–Ga": 2.57, "Pt–Sb": 2.66}, "neighbours": {"Pt1": "4 Ga at 2.63 Å, 2 Sb at 2.66 Å and 2 Pt at 2.73 Å", "Pt2": "4 Ga (2 at 2.57 and 2 at 2.63 Å), 2 Pt at 2.73 Å and 2 Sb at 2.74 Å", "Ga": "6 Pt (2 at 2.57 and 4 at 2.63 Å) [distorted trigonal prism]", "Sb": "6 Pt (2 at 2.66 and 4 at 2.74 Å)"}, "shortest_distances_of_other_pairs_Å": {"Ga–Sb": 3.49, "Ga–Ga": 3.52, "Sb–Sb": 3.59}, "lowest_mixture_of_other_formulas": [{"formula": "Pt3Ga2", "space_group": "P6_3/mmc", "share_of_atoms": 0.417, "formation_energy_eV_per_atom": -0.632, "structure_is_by_analogy": true}, {"formula": "PtGa", "space_group": "P6_3/mmc", "share_of_atoms": 0.333, "formation_energy_eV_per_atom": -0.708, "structure_is_from": "Alexandria"}, {"formula": "PtSb2", "space_group": "Pa-3", "share_of_atoms": 0.25, "formation_energy_eV_per_atom": -0.53, "structure_is_from": "the Materials Project"}], "energy_above_that_mixture_meV_per_atom": 24}, "notes_on_the_results": {"notes": ["The relaxed crystal is itself among the listed phases, one from Alexandria.", "No lower state came from starting with parallel spins."]}, "run_times": {"relaxation_and_ground_state": ["The learned potential PET-MAD, first guess at the structure, which DFT may not use (12 atoms): 10 s on 4 vCPUs (AMD EPYC).", "Our DFT code, r²SCAN single point, 4 runs (12 atoms): from 15 s (48 k-points, spin-polarised) to 28 s (160 k-points, spin-polarised, light settings) on 4 vCPUs (AMD EPYC), summing to 85 s.", "Our DFT code, r²SCAN single point (12 atoms, 420 k-points): 11 s on 16 vCPUs (AMD EPYC).", "Our DFT code, r²SCAN relaxation (12 atoms, 200 k-points, 7 steps): 12 s on 16 vCPUs (AMD EPYC).", "Our DFT code, r²SCAN single point with band energies (12 atoms, 216 k-points, bands at 185 k-points): 16 s on 16 vCPUs (AMD EPYC).", "Our DFT code, r²SCAN single point with density of states (12 atoms, 90 k-points, 720-point k-mesh for the density of states): 10 s on 16 vCPUs (AMD EPYC).", "Our DFT code, r²SCAN+SOC single point with density of states (12 atoms, 90 k-points, 720-point k-mesh for the density of states): 29 s on 16 vCPUs (AMD EPYC).", "Together these used 27 vCPU-minutes."]}}